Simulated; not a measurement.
{"formula": "AgSn2TeS3", "space_group": "R-3m", "property": "spin–orbit splittings at the band edges", "method": {"name": "r²SCAN with spin–orbit coupling", "program": "dft", "known_error": "In our tests on 11 semiconductors with no atom heavier than tellurium, r²SCAN's split-off energies were typically 5% under the measured ones (in Carrier and Wei, arXiv:cond-mat/0403409), while its gaps are usually too narrow, and its spin splittings have had only one test against measurement (Sakano et al., arXiv:1205.3005)."}, "notes": ["The bands, and so the gap, were made self-consistent with spin–orbit coupling, with no atom moved.", "The crystal has an inversion, which with time reversal keeps every level twofold, so no band's spins are split.", "Coordinates of k are in the reciprocal axes of the conventional cell.", "The remaining notes are on the crystal's structure and ground state.", "r²SCAN+rVV10 puts Cu's and Ag's filled d levels too high, so such a compound's gap is typically 0.6 to 1.1 eV too narrow, and can close."], "structure": {"cell": {"a": 7.841, "c": 20.267}, "sites": [["Ag", "6c", 0, 0, 0.4261], ["Sn", "3a", 0, 0, 0], ["Sn", "9d", 0.5, 0, 0.5], ["Te", "6c", 0, 0, 0.2597], ["S", "18h", 0.153, 0.847, 0.0982]], "relaxed_in": "r²SCAN+rVV10", "starting_structure": "a calculated one from the Alexandria database"}, "values": {"r²SCAN_gap_without_the_coupling_eV": 0.13, "r²SCAN_gap_with_the_coupling_eV": 0.15, "valence_top_at": "near k = (0.13, 0.11, 1.49)", "conduction_bottom_at": "Γ", "valence_spin_splitting_meV": 0, "valence_spin_splitting_coefficient_α_eV_Å": 0, "conduction_spin_splitting_meV": 0, "conduction_spin_splitting_coefficient_α_eV_Å": 0}, "ground_state": {"method": "r²SCAN+rVV10", "program": "dft", "energy_above_hull_meV_per_atom": 60, "magnetic_order": "none"}, "notes_on_the_results": {"notes": ["Without the coupling, the conduction edge at Γ has three levels within 56 meV. With it, the second pair of levels there lies 34 meV higher than the first, and the third 62 meV higher. The closest fit to one threefold level has a split-off energy of 26 meV. That doesn't count as a value, since the fit misses one of the levels by 11 meV.", "Without the coupling, the valence edge isn't a threefold level that lies clear of the other bands, so it gets no split-off energy."]}, "run_times": {"this_property": ["r²SCAN single point, 2 runs (14 atoms): 8 s (3×3×3 k-mesh) and 12 s (5×5×5 k-mesh) on 4 vCPUs (AMD EPYC).", "r²SCAN single point with band energies (14 atoms, 4×4×4 k-mesh, bands at 61 k-points): 12 s on 16 vCPUs (AMD EPYC).", "r²SCAN single point with band energies, 3 runs (14 atoms, 4×4×4 k-mesh): from 14 s (bands at 15 k-points) to 17 s (bands at 19 k-points) on 4 vCPUs (AMD EPYC), summing to 46 s.", "r²SCAN+SOC single point with band energies (14 atoms, 50 k-points, with a search for the band edges over many further k-points): 20 s on 16 vCPUs (AMD EPYC).", "Together these used 13 vCPU-minutes."]}}